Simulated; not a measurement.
{"film": "amorphous In–Ga–Zn oxide (In:Ga:Zn = 5:1:3)", "defect": "one H in an oxygen vacancy", "series": "Single H atoms in oxygen vacancies in amorphous In–Ga–Zn oxide (In:Ga:Zn = 5:1:3), from site to site", "method": "Plane-wave PAW DFT in our DFT code, at the one k-point (¼, ¼, ¼) and at the film's own fixed lattice. r²SCAN found the structures, with the middle of a smooth cutoff at 330 eV in the searches and then at 540 eV. HSE06, DD-PBE0 and HISS are single points at those structures, at 510 eV. DD-PBE0 has 1/ε∞ = 0.255 of exact exchange, by the film's calculated ε∞, and HISS is a double range-separated hybrid. An even number of electrons was relaxed without spin, and then tested for a lower magnetic state in r²SCAN, but in the hybrids only at saddles with a narrow gap. \"HSE06, relaxed\" is no single point, but has each structure converged again in HSE06. At each charge DFT relaxed starting structures about the site, and for a full shell that stayed there a learned potential proposed more. The lowest form at the site was taken, which needn't be the lowest in the cell. Where hops were searched, it then settled, step by step, into any lower minimum that it reaches with its electrons kept, either over less than 0.2 eV or, if that minimum is no hop away, by a way no higher than its lowest hop. Values are for the settled form unless they say otherwise. Only forms with the H on metal were searched, and a hydroxyl beside trapped electrons may lie lower. Further electrons count as the defect's if a metal within 4.2 Å of the H has a good share of them, so their trap may be a new bond beside it. Some starts at −1 moved metals or an O by 1 to 3 Å to make room for one, and how fast such a form arises is unknown. The learned potential followed up only the first round of those starts, and only where that gave a new or lower form. A formation energy has the Fermi level at the conduction edge, counts O from ½O₂ and H from ½H₂ at rest, and has Kumagai and Oba's correction for a charge's images. A level (q/q′) is the Fermi level at which those charges tie. Levels are counted from the same method's conduction edge in the perfect cell, with its atoms at rest, so a negative one is in the gap and a positive one in the band. That edge is at Γ, from a 2×2×2 mesh. Electrons that spread over more than a quarter of the atoms are the band's, and give no value. Atoms' shares and charges, lengths and harmonic wavenumbers are r²SCAN's. A free energy adds the ideal gas and three modes for each atom that comes or goes, and no other change in the film's vibrations or edges. To see whether the glass itself had relaxed, each full shell's form was undone, with any missing O put back in the best of up to 25 holes. A form one hop away wasn't, and may include such a gain. It's the end of one of the lowest few hops, and others may end lower. In, Ga and Zn count as bonded to O within 2.65, 2.35 and 2.5 Å, and to H within 2.45, 2.2 and 2.25. A bond to O is broken or made if it passes that by 0.15 Å on both sides. Coordinates are in Å from the O, the vacant site, the H or the middle of two H.", "film's_making": "The film is modelled by 6 cubic, periodic and stoichiometric cells of 168 atoms, with no surface and no hydrogen of their own. A learned potential cooled each from a melt, at 10 K/ps from 1,900 to 700 K, at no pressure. 2 more of this film's cells were dropped for beginning to crystallise. r²SCAN relaxed the cells to zero pressure, though a cube keeps a shear stress of about 1 GPa, and aged them: it put a vacancy (neutral, and +2) or a proton at each O, or a hydride beside each metal atom, relaxed, undid that and relaxed again, and kept any form that was over 0.04 eV lower with no O–O or metal–metal bond. A wider search can still find lower ones. A sputtered or ALD film isn't made so, and its structure may differ.", "known_errors": "At 34 sites r²SCAN's search was repeated with twice the effort and another seed. Of their 60 forms, 49 kept their energy within 0.05 eV. Seven came out lower, by up to 0.4 eV (about 30% of r²SCAN's gap), and four higher, by up to 0.75. Forms in five compositions were relaxed again in cells eight times as large, in r²SCAN at the lower cutoff and with no new search. Some bare vacancies then gave their electrons to the band, and fell by 0.4 to 1.5 eV (30% of r²SCAN's gap or more), so the small cell can hold forms that a film wouldn't. They were all three neutral ones whose filled level lay within 0.3 eV of the conduction edge, three of 13 from there to 0.7, and seven of nine at +1 within 0.6, but none of 13 deeper forms. With electrons kept at the defect, 39 levels moved by 0.05 eV (root mean square; 4% of that gap), and 81 formation energies by 0.06, but 20 others, in which more than five atoms move over 0.5 Å, by 0.18 (15%). At the same structures, 16 r²SCAN levels differed in VASP by 0.04 eV, and 40 formation energies by 0.07 (root mean squares; 3 and 5% of the gap). From each method's conduction edge, 29 levels lay on average 0.57 eV higher in r²SCAN than in the RPA with G₀W₀'s edge, and 0.40 higher in HSE06 (19 and 14% of G₀W₀'s gap). DD-PBE0's and HISS's differed from the RPA's by 2 and 5% of it (root mean squares), though their gaps are 17% wider. Those tests were made before starts that rearrange the film were added at −1. With about twice the starts, that form's energy then stayed within 0.05 eV at 11 of 16 sites, fell at two, by up to 0.7 eV (about half of r²SCAN's gap), and rose at three, by up to 0.5. In cells eight times as large, 20 forms with two electrons trapped beside one H were relaxed again too. Five of the nine whose filled level lay over r²SCAN's conduction edge or within 0.3 eV of it gave them to the band, but none of 11 deeper ones. With their electrons kept, their levels moved by 0.05 eV (root mean square; 3% of r²SCAN's gap). ", "lab_check": "We found no measured thermodynamic level or formation energy of this defect in an amorphous film, so those and their trends with composition are unchecked. In crystalline ZnO, r²SCAN makes H on an O site a shallow donor, as is observed. Five of hydrogen's harmonic wavenumbers in crystalline ZnO and In₂O₃ were 5.3% from measured ones in r²SCAN (root mean square, with the stretches' anharmonicity taken out), which just misses our bar of 5%. This defect's two were 8% low and 5% high. HSE06's gap of amorphous InGaZnO₄ is 21% under measured ones, and DD-PBE0's and HISS's are 8 to 9% over.", "cell": {"atoms": "In40 Ga8 Zn24 O96", "side_Å": 13.02, "film's_density_g/cm³": 6.31}, "site": "cell 4, site 101 (In2GaZn), an O that was chosen at random, apart from its cell's others", "that_O_in_the_perfect_film": {"its_metals_(and_how_many_O_each_has)": "Ga at 1.89 Å (4 O), In at 2.09 Å (5 O), In at 2.19 Å (6 O), Zn at 2.42 Å (5 O)", "Bader_charge_e": -1.3, "electron's_potential_energy_over_the_mean_at_O_eV": -0.21, "atoms_within_3.5_Å_xyz": "O 0.00 0.00 0.00; Ga 0.75 0.24 -1.72; In 0.28 -1.91 0.80; In -1.94 0.95 -0.32; Zn 0.97 1.00 1.98; O -0.86 0.81 -2.36; O 1.04 2.43 0.73; O 1.30 -0.91 2.42; O 1.13 -1.50 -2.29; O 2.21 1.29 -1.95; O -1.35 -2.05 2.11; O -2.92 0.49 1.47; O -3.09 -0.60 -1.34; O -0.32 -3.40 -0.44; O 2.44 -2.42 0.30"}, "cell's_gap_eV": {"r²SCAN": 1.19, "HSE06": 2.26, "DD-PBE0": 3.0, "HISS": 3.17, "HSE06, relaxed": 2.32}, "calculated_static_permittivity_in_the_correction": 14.3, "charges": [{"charge": "+1", "starting_structures": "26", "hydrogen_is": "H on metal", "hydrogen": [{"nearest_O_Å": 2.578, "its_metals": "In at 1.84 Å (4 O), In at 1.98 Å (5 O)", "Bader_charge_e": -0.44}], "from_the_chosen_site_Å": 0.42, "film's_change": {"furthest_move": "Ga by 0.89 Å", "move_over_0.5_Å": "1 Ga", "bonds_made": "1 Ga–O"}, "atoms_within_3.5_Å_xyz": "H 0.00 0.00 0.00; In 0.58 -1.63 0.61; In -1.56 1.16 -0.40; O -0.43 0.97 -2.35; O 1.22 2.32 0.39; Zn 1.38 1.24 1.96; O 1.64 -0.68 2.26; O -0.99 -1.88 1.98; O -2.55 0.68 1.39; Ga 1.29 0.52 -2.70; O -2.71 -0.40 -1.41; O 1.48 -1.30 -2.44; O 0.05 -3.21 -0.57; Zn -1.61 -0.60 -2.99", "H's_wavenumbers_cm⁻¹": [1546, 717, 610], "formation_energy_eV": {"r²SCAN": 2.5, "HSE06": 2.54, "DD-PBE0": 2.87, "HISS": 3.16}, "of_which_the_images'_correction_in_r²SCAN_eV": 0.09, "a_lower_form_one_hop_away": {"hop": "from H on metal to a hydroxyl", "barrier_in_r²SCAN_eV": 1.33, "formation_energy_eV": {"r²SCAN": 2.38, "HSE06": 2.37, "DD-PBE0": 2.72, "HISS": 3.23, "HSE06, relaxed": 2.39}}, "to_add_for_a_free_energy_eV": {"for its O, against 0.2 bar of O₂": {"100 °C": -0.39}, "for its H, against 0.05 bar of H₂": {"100 °C": 0.29, "250 °C": 0.41}, "note": "Those two gases can't be in equilibrium together. In H₂, water sets a far lower potential for O, which wasn't calculated."}}, {"charge": "0", "starting_structures": "12, of which 7 gave electrons to the conduction band", "hydrogen_is": "H on metal", "hydrogen": [{"nearest_O_Å": 2.548, "its_metals": "Ga at 1.72 Å (3 O), In at 1.95 Å (4 O)", "Bader_charge_e": -0.46}], "trapped_electrons": {"of_the_highest_filled_level": "In with 4 O has 19% (and gains 0.39 e), In with 4 O has 15% (and gains 0.39 e)", "closest_of_those_metals": "In–In at 3.27 Å, against 3.97 in the perfect film"}, "from_the_chosen_site_Å": 0.63, "film's_change": {"furthest_move": "O by 2.96 Å", "move_over_0.5_Å": "12 O, 3 In, 2 Zn and 1 Ga", "bonds_broken": "9 In–O, 1 Ga–O and 7 Zn–O", "bonds_made": "4 In–O, 1 Ga–O and 7 Zn–O"}, "trapped_electrons'_Kohn–Sham_level_eV": {"r²SCAN": -0.36, "HSE06": -0.92, "DD-PBE0": -1.62, "HISS": -1.52, "HSE06, relaxed": -0.91}, "formation_energy_eV": {"r²SCAN": 5.13, "HSE06": 5.03, "DD-PBE0": 5.05, "HISS": 5.4, "HSE06, relaxed": 5.02}}, {"charge": "−1", "starting_structures": "119, of which 80 gave electrons to the conduction band, 4 trapped their charge elsewhere in the film and 1 went to another place or bonding", "hydrogen_is": "H on metal", "hydrogen": [{"nearest_O_Å": 2.484, "its_metals": "Ga at 1.59 Å (3 O), In at 2.28 Å (3 O)", "Bader_charge_e": -0.47}], "trapped_electrons": {"of_the_highest_filled_level": "In with 3 O has 20% (and gains 0.64 e), In with 5 O has 17% (and gains 0.50 e)", "closest_of_those_metals": "In–In at 2.88 Å, against 3.79 in the perfect film"}, "from_the_chosen_site_Å": 1.51, "film's_change": {"furthest_move": "In by 0.76 Å", "move_over_0.5_Å": "1 In, 1 Zn and 1 O", "bonds_broken": "3 In–O and 1 Zn–O", "bonds_made": "1 In–O and 1 Zn–O"}, "atoms_within_3.5_Å_xyz": "H 0.00 0.00 0.00; Ga -0.39 0.46 -1.47; In -1.71 -1.14 0.98; O -0.18 -1.29 -2.11; O 0.89 1.72 -1.81; O -0.24 -0.61 2.57; O -0.52 2.47 0.82; O 1.29 -2.31 0.59; O 2.10 1.20 1.25; In 1.81 -0.81 1.91; Zn -0.46 1.35 2.37; In 1.67 -1.94 -1.41; O -2.10 0.97 -1.90; In 1.44 2.76 -0.09; O 3.11 -0.48 -1.24; O -1.76 -2.98 -0.02; In -3.32 1.10 0.14", "H's_wavenumbers_cm⁻¹": [1810, 789, 707], "trapped_electrons'_Kohn–Sham_level_eV": {"r²SCAN": 0.07, "HSE06": -0.44, "DD-PBE0": -1.12, "HISS": -0.9, "HSE06, relaxed": -0.58}, "formation_energy_eV": {"r²SCAN": 4.94, "HSE06": 4.5, "DD-PBE0": 4.19, "HISS": 4.46, "HSE06, relaxed": 4.45}, "of_which_the_images'_correction_in_r²SCAN_eV": 0.08, "to_add_for_a_free_energy_eV": {"for its O, against 0.2 bar of O₂": {"100 °C": -0.39}, "for its H, against 0.05 bar of H₂": {"100 °C": 0.32}, "note": "Those two gases can't be in equilibrium together. In H₂, water sets a far lower potential for O, which wasn't calculated."}}], "level_(+1/−1)_from_the_conduction_edge_eV": {"r²SCAN": 1.22, "HSE06": 0.98, "DD-PBE0": 0.66, "HISS": 0.65}, "that_level_with_the_lower_forms_one_hop_away_eV": {"r²SCAN": 1.28, "HSE06": 1.06, "DD-PBE0": 0.74, "HISS": 0.61, "HSE06, relaxed": 1.03}, "stable_charge_at_the_conduction_edge,_before_any_hop": {"r²SCAN": "+1", "HSE06": "+1", "DD-PBE0": "+1", "HISS": "+1"}, "those_methods_agree_on_it": true, "formation_energy_of_this_site's_vacancy_with_no_H,_before_any_settling_elsewhere,_by_charge_eV": {"+2": {"r²SCAN": 2.73, "HSE06": 2.96, "DD-PBE0": 3.63, "HISS": 4.08}, "0": {"r²SCAN": 3.21, "HSE06": 2.97, "DD-PBE0": 3.0, "HISS": 3.4, "HSE06, relaxed": 2.95}}, "energy_of_filling_it_from_H₂,_for_each_H,_with_electrons_at_the_conduction_edge_eV": {"from charge 0 to +1": {"r²SCAN": -0.71, "HSE06": -0.43, "DD-PBE0": -0.13, "HISS": -0.24}, "from charge +2 to +1": {"r²SCAN": -0.22, "HSE06": -0.42, "DD-PBE0": -0.75, "HISS": -0.92}}, "notes": ["At charge +1, relaxing in HSE06 led to another structure, with a move of 0.6 Å, so that has no value.", "At charge 0, in r²SCAN, the highest filled level lies over the conduction edge or within 0.6 eV of it, so in a larger cell the band may take its electrons.", "At charge −1, in r²SCAN, the highest filled level lies over the conduction edge or within 0.3 eV of it, so in a larger cell the band may take its electrons."], "note_on_the_runs": "A run of rough relaxations has up to four, with the time of all and the steps of the longest.", "run_times": ["rough r²SCAN relaxations of a search, in our DFT code, 13 runs (168 atoms): 59 to 453 s each on 8 vCPUs (AMD EPYC).", "relaxations with a learned potential, and not DFT, 2 runs (168 atoms): 7 s each on one shared H100.", "rough r²SCAN relaxations of a search, in our DFT code, 50 runs (168 atoms): 135 to 2,616 s each on 4 vCPUs (AMD EPYC, AMD EPYC 9755, Intel Xeon).", "r²SCAN relaxation and single point, in our DFT code, 5 runs (168 atoms): 163 to 1,092 s each on 8 vCPUs (AMD EPYC, AMD EPYC 9755, Intel Xeon).", "single points in HSE06, DD-PBE0, HISS, with the search for lower states, in our DFT code, 3 runs (168 atoms): 47 to 165 s each on one H100.", "HSE06 relaxation and single point, in our DFT code, 3 runs (168 atoms): 38 to 64 s each on one H100.", "single points in HSE06, DD-PBE0, HISS, with the search for lower states, in our DFT code, 2 runs (168 atoms): 37 to 44 s each on one H200.", "HSE06 relaxation and single point, in our DFT code, 2 runs (168 atoms): 22 to 25 s each on one H200.", "r²SCAN force constants by finite differences, in our DFT code, 3 runs (168 atoms): 174 to 325 s each on 8 vCPUs (AMD EPYC, AMD EPYC 9755).", "the molecule O₂ in each method, in our DFT code (2 atoms): 43 s on one H200.", "the molecule H₂ in each method, in our DFT code (2 atoms): 44 s on one H200.", "rough r²SCAN relaxations of a search, in our DFT code (168 atoms): 12 s on one H200.", "r²SCAN relaxation and single point, in our DFT code (168 atoms): 15 s on one H200.", "single points in r²SCAN, HSE06, DD-PBE0, HISS, with the search for lower states, in our DFT code (168 atoms): 146 s on one H200.", "single points in HSE06, with the search for lower states, in our DFT code (168 atoms): 41 s on one H200."]}